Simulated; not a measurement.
{"formula": "LaPtCuGe2", "space_group": "I-4m2", "property": "relaxed structure and formation energy", "method": {"name": "r²SCAN", "program": "dft", "known_error": "On alloys and other crystals with few anions or none in our tests, it missed measured formation enthalpies by 0.05 eV per atom and volumes by 1.5% on average. Its competing phases and elements may have used any of our builds. Put on one zero, their energies agreed within 0.13 meV per atom in nine of ten, but about one magnetic run in fifty ended in another state."}, "notes": ["A learned potential took the relaxation's first steps, and DFT finished it. No distortion of lower symmetry was looked for, except any that an order of spins or orbitals brings, so the crystal may be unstable against one.", "The values with spin–orbit coupling rest on a further run, with no atom moved. All the others leave it out.", "The hull is built from a list of measured and predicted phases of these elements, in the same method. Most of those were relaxed by a learned potential and then loosely by DFT, which in a few left the potential's cell as it was.", "In our tests the cohesive energies of 22 transition metals missed by 0.4 eV per atom on average, and a compound carries its elements' errors in proportion.", "The states at the Fermi level are averaged over about 0.1 eV.", "The formation energy is relative to double hcp La, fcc Pt, fcc Cu and diamond Ge.", "Our list of phases has no other structure of this formula, so none was compared."], "values": {"formation_energy_eV_per_atom": -0.786, "energy_above_hull_meV_per_atom": 37, "cohesive_energy_eV_per_atom": 5.04, "band_gap_eV": 0.0, "states_at_fermi_level_per_eV_per_atom": 0.36, "unenhanced_sommerfeld_coefficient_mJ_per_K2_per_mol_of_atoms": 0.85, "density_g_per_cm3": 9.53, "volume_Å3_per_atom": 18.91, "magnetic_order": "none", "formation_energy_with_spin_orbit_eV_per_atom": -0.776, "band_gap_with_spin_orbit_eV": 0.0, "states_at_fermi_level_with_spin_orbit_per_eV_per_atom": 0.37, "dimensions_of_bonding": 3, "is_polar": false, "nearest_neighbours_Å": {"Cu–Ge": 2.5, "Pt–Ge": 2.5, "La–Ge": 3.3}, "neighbours": {"La": "8 Ge at 3.30 Å, 4 Pt at 3.34 Å and 4 Cu at 3.34 Å [2 more Ge at 3.83 Å]", "Pt": "4 Ge at 2.50 Å, 4 Cu at 3.04 Å and 4 La at 3.34 Å", "Cu": "4 Ge at 2.50 Å, 4 Pt at 3.04 Å and 4 La at 3.34 Å", "Ge": "2 Pt at 2.50 Å, 2 Cu at 2.50 Å, 1 Ge at 2.56 Å and 4 La at 3.30 Å [1 more La at 3.83 Å]"}, "lowest_mixture_of_other_formulas": [{"formula": "LaCu2Ge2", "space_group": "I4/mmm", "share_of_atoms": 0.5, "formation_energy_eV_per_atom": -0.601, "structure_is_from": "the Materials Project"}, {"formula": "LaPt2Ge2", "space_group": "P2_1/c", "share_of_atoms": 0.5, "formation_energy_eV_per_atom": -1.045, "structure_is_from": "the Materials Project"}], "energy_above_that_mixture_meV_per_atom": 37}, "structure": {"cell": {"a": 4.302, "c": 10.22}, "sites": [["La", "2a", 0, 0, 0], ["Pt", "2c", 0, 0.5, 0.25], ["Cu", "2d", 0, 0.5, 0.75], ["Ge", "4e", 0, 0, 0.375]], "relaxed_in": "r²SCAN", "before_relaxation": {"source": "a calculated one from the Alexandria database", "space_group": "I-4m2", "cell": {"a": 4.318, "c": 10.325}, "sites": [["La", "2a", 0, 0, 0], ["Pt", "2c", 0, 0.5, 0.25], ["Cu", "2d", 0, 0.5, 0.75], ["Ge", "4e", 0, 0, 0.3764]]}}, "notes_on_the_results": {"notes": ["No lower state came from starting with parallel or opposed spins."]}, "run_times": {"relaxation_and_ground_state": ["The learned potential PET-MAD, first guess at the structure, which DFT may not use (5 atoms): 10 s on 4 vCPUs (Intel Xeon).", "r²SCAN single point, 11 runs: from 10 s (5 atoms, 400 k-points, light settings) to 52 s (10 atoms, 216 k-points, spin-polarised, light settings) on 4 vCPUs (Intel Xeon), summing to 3.2 min.", "r²SCAN single point (10 atoms, 256 k-points, spin-polarised, light settings): 27 s on 16 vCPUs (Intel Xeon).", "r²SCAN relaxation (5 atoms, 400 k-points, 6 steps): 20 s on 4 vCPUs (Intel Xeon).", "r²SCAN single point with band energies (5 atoms, 512 k-points, bands at 199 k-points): 26 s on 4 vCPUs (Intel Xeon).", "r²SCAN single point with density of states (5 atoms, 243 k-points, 1,944-point k-mesh for the density of states): 18 s on 4 vCPUs (Intel Xeon).", "r²SCAN+SOC single point with density of states (5 atoms, 243 k-points, 1,944-point k-mesh for the density of states): 22 s on 16 vCPUs (Intel Xeon).", "Together these used 31 vCPU-minutes."]}}